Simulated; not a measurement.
{"formula": "Zr2TiO6", "space_group": "P4_2/mnm", "property": "band gap's change with temperature", "method": {"name": "the non-adiabatic theory of Allen, Heine and Cardona, with r²SCAN's electrons and harmonic phonons from displaced atoms in a supercell", "program": "VASP 6.6.1, with our DFT code for the Born charges, the electronic permittivity and the expansion's effect on the gap; UPET 0.3.1 for the learned potentials; phonopy 4.13.0 to test the phonons; and our own scripts for the force constants, the longest polar waves, Fröhlich's estimate and the expansion", "known_error": "In our tests on tetrahedral group IV, III–V and II–VI semiconductors, 12 slopes near 300 K were typically 12% off measurement, mostly too gentle, and 15 zero-point shifts 40% off (most against the values in Miglio et al., arXiv:2011.12765), mostly too large in size, but other crystals may err far more: in LiH the method missed nearly all of the gap's measured fall from 0 to 300 K."}, "notes": ["Each shift, and each change of the cell, is from the static crystal, whose atoms are at rest. A band edge's shift is positive upward in energy. The edges' wave vectors are the ground state's, and a real or warm crystal may order its valleys otherwise. Excitons, spin–orbit coupling and the phonons' anharmonicity are left out.", "The thermal expansion is by the quasi-harmonic approximation to first order, in the learned potential PET-OMAD, on a structure that the potential relaxed and DFT didn't. Its strains are put on the cell that is given, and DFT gives their effect on the gap.", "Such potentials' expansions are typically 10 to 20% off measurement, and sometimes far more, and they often err on which axis expands more.", "The phonons were calculated in one supercell, of 72 atoms and with one wave vector for its electrons, and interpolated to a mesh of 16×16×8, with a correction for longer polar waves.", "A broadening of the levels by 20 meV leaves the polar phonons' part of the slope unsure by about 20%, and usually too steep.", "Fröhlich's binding, αħω, is what the field of the polar phonons alone would give a carrier at its band edge, and is only for comparison. Its mass is the square of the mean of √m over directions and over the edge's bands, a polar phonon's energy from the edge.", "A band edge's k is in the reciprocal vectors of the cell that is given.", "The remaining notes are on the crystal's structure and ground state.", "The gap in r²SCAN is typically 20 to 30% too narrow, by our tests."], "caution": "Some of these results are doubtful; see the notes after them.", "structure": {"cell": {"a": 4.776, "c": 9.473}, "sites": [["Zr", "4e", 0, 0, 0.3327], ["Ti", "2a", 0, 0, 0], ["O", "4f", 0.2951, 0.2951, 0], ["O", "8j", 0.3099, 0.3099, 0.3425]], "relaxed_in": "r²SCAN", "starting_structure": "a calculated one from the Alexandria database"}, "values": {"slope_at_300_K_meV_per_K": null, "zero_point_shift_meV": null, "shift_at_300_K_meV": null, "change_from_0_to_300_K_meV": null, "band_gap_at_300_K_in_r²SCAN_eV": null, "by_vibrations_at_a_fixed_lattice": {"slope_at_300_K_meV_per_K": -0.22, "zero_point_shift_meV": -559, "shift_at_300_K_meV": -578}, "valence_edge_at_a_fixed_lattice": {"at": "Γ", "slope_at_300_K_meV_per_K": 0.19, "zero_point_shift_meV": 247, "shift_at_300_K_meV": 272}, "conduction_edge_at_a_fixed_lattice": {"at": "a point near k = (0.25, 0, 0)", "slope_at_300_K_meV_per_K": -0.03, "zero_point_shift_meV": -312, "shift_at_300_K_meV": -306}, "frohlich_coupling": {"hole": 3.1, "electron": 4.1}, "frohlich_binding_meV": {"hole": 266, "electron": 351}, "frohlich_mass_m_e": {"hole": 2.0, "electron": 3.5}, "mean_electronic_permittivity": 5.3, "mean_static_permittivity": 64.0, "mean_polar_phonon_meV": 85, "mean_phonon_meV": 45, "rms_displacement_along_one_axis_pm": {"O": {"0 K": 5.5, "300 K": 7.6}, "Ti": {"0 K": 4.1, "300 K": 7.1}, "Zr": {"0 K": 3.5, "300 K": 6.9}}}, "ground_state": {"method": "r²SCAN", "program": "our DFT code", "energy_above_hull_meV_per_atom": 66, "band_gap_eV": 2.99, "magnetic_order": "none"}, "notes_on_the_results": {"notes": ["The expansion changes the volume by +0.62% at 0 K and +0.87% at 300 K, by which temperature it has changed a by +0.32% and c by +0.23%.", "That would move the gap by −24 meV at 0 K and −34 meV at 300 K, with a slope of −0.063 meV/K.", "A check by a second learned potential gave no usable result.", "With that expansion the gap's shifts at 0 and 300 K would be −583 and −612 meV, with a slope of −0.285 meV/K. Those totals are too unsure to be among the values, and the shifts at a fixed lattice aren't those of a real crystal.", "Halving that mesh moves the shifts at 0 and 300 K by 0 and 1 meV, and the slope by 0.00 meV/K.", "Another valley lies close to the conduction edge, and may shift differently.", "In VASP's runs for the vibrations, the gap between the wave vectors of the ground state's edges is 3.01 eV before any shift."]}, "run_times": {"this_property": ["Our DFT code, r²SCAN single point, 5 runs (18 atoms): from 10 s (75 k-points) to 12 s (192 k-points) on 4 vCPUs (Intel Xeon), summing to 56 s.", "Our DFT code, r²SCAN DFPT permittivity and Born charges with their ground state (18 atoms, 75 k-points, further k-points of its own for the field's response): 25 s on 4 vCPUs (AMD EPYC 9R14).", "The learned potential PET-OMAD, relaxation, and quasi-harmonic phonons in supercells (18-atom unit cell): 2.5 min on 4 vCPUs (AMD EPYC).", "Our DFT code, r²SCAN single point with band energies, 7 runs (18 atoms, 75 k-points): from 8 s (bands at 3 k-points) to 11 s (bands at 17 k-points) on 4 vCPUs (Intel Xeon), summing to 72 s.", "The learned potential PET-MAD, relaxation, and quasi-harmonic phonons in supercells (18-atom unit cell): 3.3 min on 4 vCPUs (AMD EPYC).", "The learned potential PET-OMat, relaxation, and quasi-harmonic phonons in supercells (18-atom unit cell): 4.3 min on 4 vCPUs (AMD EPYC)."]}}